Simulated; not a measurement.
{"formula": "Ba5P2O", "space_group": "Pnma", "property": "magnetic ground state among collinear orders", "method": {"name": "r²SCAN+rVV10", "program": "dft", "known_error": "On insulators without a U in our tests, it told rightly whether a magnet has a net moment or is an antiferromagnet in 124 of 135, missed measured ordered moments by 0.4 μB on average, and gave an order to 9 of 22 that really have none. Its competing phases and elements may have used any of our builds. Put on one zero, their energies agreed within 0.13 meV per atom in nine of ten, but about one magnetic run in fifty ended in another state."}, "notes": ["The moments are spins alone, and a site's is that within a sphere whose radius is about 0.4 of its atom's shortest bond.", "A label such as Ba1 counts that element's sites, in the structure's order."], "caution": "Some of these results are doubtful; see the notes after them.", "values": {"magnetic_order": "antiferromagnetic", "kind_of_order_is_decided_in_this_method": true, "net_moment_μB_per_formula_unit": 0.0, "site_moments_μB": {"Ba1": [0.01, -0.01], "Ba2": [0.02, -0.02], "Ba3": [0.04, -0.04], "Ba4": [0.04, -0.04], "Ba5": [0.03, -0.03], "P1": [0.02, -0.02], "P2": [0.01, -0.01]}, "list_of_orders": [{"order": "the ground state's order (spins opposed in all of the Ba2–Ba3 pairs at 3.95 Å, none of the Ba4–Ba5 pairs at 4.02 Å and none of the Ba2–Ba3 pairs at 5.22 Å)", "energy_meV_per_magnetic_atom": -13.4}, {"order": "spins opposed in all of the Ba5–P2 pairs at 3.37 Å, 1/4 of the Ba2–Ba3 pairs at 3.95 Å, all of the Ba4–Ba5 pairs at 4.02 Å, all of the Ba1–Ba3 pairs at 4.06 Å and 1/4 of the Ba2–Ba3 pairs at 5.22 Å", "energy_meV_per_magnetic_atom": -13.2}, {"order": "spins opposed in none of the Ba2–Ba3 pairs at 3.95 Å, half of the Ba4–Ba5 pairs at 4.02 Å and none of the Ba2–Ba3 pairs at 5.22 Å", "energy_meV_per_magnetic_atom": -13.1}, {"order": "parallel spins", "energy_meV_per_magnetic_atom": 0}]}, "structure": {"cell": {"a": 14.603, "b": 4.997, "c": 16.41}, "sites": [["Ba", "4c", 0.0133, 0.25, 0.1543], ["Ba", "4c", 0.2031, 0.25, 0.9621], ["Ba", "4c", 0.2447, 0.25, 0.2785], ["Ba", "4c", 0.2582, 0.25, 0.6218], ["Ba", "4c", 0.4833, 0.25, 0.8938], ["P", "4c", 0.1156, 0.25, 0.7737], ["P", "4c", 0.1431, 0.25, 0.456], ["O", "4c", 0.1854, 0.25, 0.124]], "relaxed_in": "r²SCAN+rVV10", "starting_structure": "a calculated one from the Alexandria database"}, "ground_state": {"method": "r²SCAN+rVV10", "program": "dft", "energy_above_hull_meV_per_atom": 53}, "notes_on_the_results": {"notes": ["By their coarse meshes of k-points, the list's energies can be several meV off.", "Spins are parallel out to 3.67 Å, and opposed in all of the Ba2–Ba3 pairs at 3.99 Å and in none of the Ba4–Ba5 pairs at 4.02 Å. Each spin is spread over several atoms or lies between them. The spin density's absolute value adds up to 1.52 μB per formula unit, and the moments within atomic spheres, without their signs, to 0.17. The state that counts as parallel spins has a net moment of 1.82 μB per formula unit.", "This is the lowest state found from 28 collinear starts. The list's distances and energies, per magnetic atom, are from rougher runs with fewer k-points, on the structure relaxed from parallel spins. With the two compared states relaxed and with the full k-points, this state lies 15.2 meV per magnetic atom below parallel spins. Most of the moment lies outside the spheres of the atoms that count as magnetic, so these energies aren't couplings between those atoms' spins. The list leaves out the starts that lost their opposed spins, or that were compared only on other k-points, and some higher states. The atoms that count as magnetic here are 4/5 of the Ba.", "Another opposed order of its spins, which wasn't relaxed, may lie as low, and would have somewhat different moments and bands."]}}